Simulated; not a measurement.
{"formula": "Cs2PtH6", "space_group": "Fm-3m", "property": "surface energy and band edges", "of": {"face": "(1 1 1)", "termination": "Cs, with 3 H at 0.35 Å beneath it as cut"}, "method": {"name": "r²SCAN on a slab, with HSE06 for the band edges that are marked so", "program": "dft", "known_error": "In our tests on ten faces, ionisation energies were on average 0.4 eV off in HSE06 and 0.8 in r²SCAN, and up to 1.1 and 1.7 too low (MgO), and seven faces' affinities 0.3 and 0.4 eV off on average, and up to 0.9 and 1.2; the surface energy is untested."}, "notes": ["The cut breaks 17.2 Cs–H (3.23 Å) bonds per nm², for the two new faces together.", "The slab is bare and stoichiometric. A learned potential (PET-OMat) chose its cut and starting positions, from which r²SCAN relaxed it, with its middle held. A reconstruction may have been missed.", "The remaining notes are on the crystal's structure and ground state.", "The gap in r²SCAN is typically 20 to 30% too narrow, by our tests.", "With spin–orbit coupling a gap in r²SCAN is usually too narrow, so it needn't be nearer the real one than the gap without."], "caution": "Some of these results are doubtful; see the notes after them.", "values": {"surface_energy_J_per_m2": 0.13, "ionisation_energy_eV": 5.08, "electron_affinity_eV": 0.83, "ionisation_energy_hse06_eV": 5.5, "electron_affinity_hse06_eV": 0.6, "gap_at_face_eV": 4.25, "tensile_surface_stress_averaged_over_directions_N_per_m": 0.3, "outer_atoms_move_out_from_slab_middle_A": {"Cs": -0.06}}, "structure": {"cell": {"a": 8.978}, "sites": [["Cs", "8c", 0.25, 0.25, 0.25], ["Pt", "4a", 0, 0, 0], ["H", "24e", 0.1828, 0, 0]], "relaxed_in": "r²SCAN", "starting_structure": "a calculated one from the Materials Project", "slab": {"atoms": 36, "thickness_A": 20.7, "surface_cell": {"a": 6.35, "b": 6.35, "gamma": 120.0}}}, "ground_state": {"method": "r²SCAN", "program": "dft", "energy_above_hull_meV_per_atom": 0, "magnetic_order": "none"}, "notes_on_the_results": {"notes": ["The face is weakly bound and r²SCAN lacks long-range dispersion forces, so its surface energy may be too low.", "The values leave out spin–orbit coupling, which takes the crystal's gap from 4.25 to 4.12 eV, and can move both band edges."]}, "run_times": {"this_property": ["The learned potential PET-OMat, first guess at the structure, which DFT may not use (9 atoms): 9 s on 4 vCPUs (AMD EPYC).", "The learned potential PET-OMat, screening and relaxations of candidate slabs, 3 runs (at most 128 atoms): from 44 s (1 face) to 5.0 min (10 faces) on 16 vCPUs (AMD EPYC), summing to 7.3 min.", "r²SCAN relaxation in a fixed cell, 6 runs (cell with vacuum): from 8 s (27 atoms, 9 k-points, 3 steps) to 33 s (72 atoms, 9 k-points, 4 steps) on 16 vCPUs (AMD EPYC), summing to 1.9 min.", "r²SCAN single point, 8 runs: from 8 s (9 atoms, 80 k-points) to 31 s (45 atoms, 2 k-points, cell with vacuum) on 4 vCPUs, summing to 2.1 min.", "r²SCAN single point, 4 runs (cell with vacuum): from 10 s (36 atoms, 12 k-points) to 24 s (72 atoms, 8 k-points) on 16 vCPUs (AMD EPYC), summing to 73 s.", "r²SCAN single point with band energies, 3 runs (cell with vacuum): from 10 s (36 atoms, 16 k-points, bands at 7 k-points) to 43 s (72 atoms, 8 k-points, bands at 15 k-points) on 16 vCPUs (AMD EPYC), summing to 90 s.", "r²SCAN single point with band energies, 2 runs (9 atoms, bands at 1 k-point): 5 s (3×3×3 k-mesh) and 5 s (4×4×4 k-mesh) on 4 vCPUs (AMD EPYC).", "HSE06 single point with band energies, 2 runs (9 atoms, 3×3×3 k-mesh, bands at 1 k-point): 4 to 5 s each on 16 vCPUs (AMD EPYC).", "HSE06 single point, 3 runs (cell with vacuum): from 16 s (27 atoms, 4 k-points) to 26 s (45 atoms, 2 k-points) on 16 vCPUs (AMD EPYC), summing to 68 s.", "Together these used 3.7 vCPU-hours.", "These runs were for 3 cuts of its faces together."]}}